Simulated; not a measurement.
{"formula": "Rb3V2Br9", "space_group": "P6_3/mmc", "property": "surface energy and band edges", "of": {"face": "(1 0 -1 1)", "termination": "Br, with Rb at 0.11 Å beneath it as cut"}, "method": {"name": "r²SCAN+U+rVV10 (U = 1 eV on V) on a slab", "program": "dft"}, "notes": ["The cut breaks 15.3 Rb–Br (3.63 to 3.94 Å) and 1.4 V–Br (2.46 Å) bonds per nm², for the two new faces together.", "In the slab's middle, the orbitals that have a U started from the crystal's own filling. Near its faces they went on from a thinner slab's, which had started from that too. The free atoms were slightly shaken. The outer ions' other fillings weren't searched, and one may lie lower.", "The slab is bare and stoichiometric. A learned potential (PET-OMat) chose its cut and starting positions, from which r²SCAN+U+rVV10 relaxed it, with its middle held.", "The remaining notes are on the crystal's structure and ground state.", "In our tests on five chlorides and bromides, the gap in r²SCAN with a U was up to 1.5 eV too narrow.", "r²SCAN+U+rVV10 can choose the wrong magnetic order, or give one to a crystal that really has none."], "caution": "Some of these results are doubtful; see the notes after them.", "structure": {"cell": {"a": 7.358, "c": 18.409}, "sites": [["Rb", "2b", 0, 0, 0.25], ["Rb", "4f", "1/3", "2/3", 0.0733], ["V", "4f", "1/3", "2/3", 0.6572], ["Br", "6h", 0.5072, 0.0144, 0.25], ["Br", "12k", 0.1688, 0.3376, 0.5874]], "relaxed_in": "r²SCAN+U+rVV10 (U = 1 eV on V)", "starting_structure": "a calculated one from the Materials Project", "slab": {"atoms": 84, "thickness_A": 18.1, "surface_cell": {"a": 7.36, "b": 19.82, "gamma": 79.3}}}, "values": {"surface_energy_J_per_m2": null, "ionisation_energy_eV": null, "electron_affinity_eV": null}, "ground_state": {"method": "r²SCAN+U+rVV10", "program": "dft", "energy_above_hull_meV_per_atom": 0, "magnetic_order": "ferromagnetic", "kind_of_order_is_decided_in_this_method": false}, "notes_on_the_results": {"notes": ["The slab, or the cell that it's set against, may not have kept the crystal's state of spins and orbitals, since the slab has under a quarter of that cell's gap. So its figures are unreliable, and none is given as a value.", "The remaining notes are on the crystal's structure and ground state.", "The magnetic order is undecided, since the lowest states are too close to rank with confidence.", "The gap depends on the order: in r²SCAN+U+rVV10 and on the same k-points, another state, with opposed spins and no net moment, has a gap that is 0.22 eV wider."], "on_the_method": {"known_error": "None applies, since it gives no value."}}, "run_times": {"this_property": ["The learned potential PET-OMat, first guess at the structure, which DFT may not use (28 atoms): 11 s on 4 vCPUs (AMD EPYC).", "The learned potential PET-OMat, screening and relaxations of candidate slabs, 4 runs: from 48 s (at most 96 atoms, 1 face) to 9.7 min (at most 200 atoms, 8 faces) on 16 vCPUs, summing to 17 min.", "r²SCAN+U+rVV10 relaxation in a fixed cell, 10 runs (spin-polarised): from 85 s (28 atoms, 32 k-points, 5 steps) to 21 min (56 atoms, 6 k-points, cell with vacuum, 5 steps) on 16 vCPUs, summing to 76 min.", "r²SCAN+U+rVV10 single point, 12 runs (spin-polarised): from 21 s (28 atoms, 32 k-points) to 12 min (84 atoms, 8 k-points, cell with vacuum) on 16 vCPUs, summing to 38 min.", "r²SCAN+U+rVV10 single point with band energies, 5 runs (spin-polarised): from 21 s (28 atoms, 18 k-points, bands at 1 k-point) to 21 min (84 atoms, 8 k-points, bands at 11 k-points, cell with vacuum) on 16 vCPUs, summing to 33 min.", "HSE06 single point with band energies (28 atoms, 18 k-points, bands at 2 k-points, spin-polarised): 2.0 min on 32 vCPUs (Intel Xeon).", "HSE06 single point (28 atoms, 9 k-points, spin-polarised, cell with vacuum): 2.5 h on 16 vCPUs (Intel Xeon).", "HSE06 single point (56 atoms, 3 k-points, spin-polarised, cell with vacuum): 4.5 h on 32 vCPUs (Intel Xeon).", "HSE06 single point, with its SCF unconverged (56 atoms, 3 k-points, spin-polarised, cell with vacuum): 20 min on 32 vCPUs (Intel Xeon).", "Together these used 240 vCPU-hours.", "These runs were for 4 cuts of its faces together."]}}